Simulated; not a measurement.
{"formula": "Ag3SnSe2S2", "space_group": "C2", "property": "surface energy and work function", "of": {"face": "(2 0 -1)", "terminations": ["Ag, with S at 0.72 Å beneath it as cut", "S, with Ag at 0.44 Å beneath it as cut"]}, "method": {"name": "r²SCAN+rVV10 on a slab", "program": "dft", "known_error": "In our r²SCAN tests, work functions were 0.2 eV too low on average and up to 0.7 (37 faces of 16 crystals), and five elements' mean surface energies within 21% of measurement; compounds' are untested."}, "notes": ["The surface stress is rough: in our test on one face of a metal, it went from 0.8 to 1.9 N/m with the mesh and the thickness.", "The cut breaks 7.9 Ag–S (2.48 to 2.50 Å) and 2.6 Ag–Se (2.61 Å) bonds per nm², for the two new faces together.", "The slab's two sides differ, so its energy and stress are their means, and any pair of numbers is in the order of the terminations.", "The slab is bare and stoichiometric. A learned potential (PET-OMat) chose its cut and starting positions, from which r²SCAN+rVV10 relaxed it, with its middle held. A reconstruction may have been missed, and no other thickness was tried.", "The values leave out spin–orbit coupling."], "caution": "Some of these results are doubtful; see the notes after them.", "values": {"mean_surface_energy_J_per_m2": 0.47, "work_function_eV": [5.55, 6.15], "mean_tensile_surface_stress_averaged_over_directions_N_per_m": -0.1, "outer_atoms_move_out_from_slab_middle_A": [{"Ag": -1.0}, {"S": -0.17}]}, "structure": {"cell": {"a": 13.087, "b": 5.824, "c": 5.854, "beta": 116.39}, "sites": [["Ag", "2a", 0, 0, 0], ["Ag", "4c", 0.2497, 0.0133, 0.7213], ["Sn", "2b", 0, 0.5169, 0.5], ["Se", "4c", 0.1281, 0.266, 0.8755], ["S", "4c", 0.1193, 0.7558, 0.3771]], "relaxed_in": "r²SCAN+rVV10", "starting_structure": "a calculated one from the Open Quantum Materials Database", "slab": {"atoms": 24, "thickness_A": 15.7, "surface_cell": {"a": 5.82, "b": 7.18, "gamma": 66.1}}}, "ground_state": {"method": "r²SCAN+rVV10", "program": "dft", "energy_above_hull_meV_per_atom": 63, "magnetic_order": "none"}, "notes_on_the_results": {"notes": ["Relaxing moves Ag atoms by up to 1.1 Å, so the values are of a face that has rearranged, and may no longer end as it was cut.", "Another cut of this face gives 0.47 J/m², as the mean of its two sides.", "Another cut of this face, which the learned potential puts about as low or lower, wasn't calculated to the end or failed a check."]}, "run_times": {"this_property": ["The learned potential PET-OMat, first guess at the structure, which DFT may not use (8 atoms): 11 s on 4 vCPUs (AMD EPYC).", "The learned potential PET-OMat, screening and relaxations of candidate slabs, 3 runs (at most 112 atoms): from 67 s (1 face) to 7.2 min (15 faces) on 16 vCPUs (AMD EPYC), summing to 10 min.", "r²SCAN+rVV10 relaxation in a fixed cell, 7 runs (cell with vacuum): from 73 s (24 atoms, 49 k-points, 6 steps) to 4.3 min (48 atoms, 24 k-points, 7 steps) on 16 vCPUs (AMD EPYC), summing to 18 min.", "r²SCAN+rVV10 single point, 14 runs: from 22 s (8 atoms, 1,040 k-points) to 3.2 min (48 atoms, 40 k-points, cell with vacuum) on 16 vCPUs, summing to 22 min.", "Together these used 13 vCPU-hours.", "These runs were for 7 cuts of its faces together."]}}